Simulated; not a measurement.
{"formula": "Eu2CuAuBi2", "space_group": "P3m1", "property": "band gap", "method": {"name": "HSE06, without phonons or spin–orbit coupling", "program": "dft", "known_error": "In our tests HSE06 closed several narrow gaps, of up to 0.3 eV, and an optical one of 0.75 eV. A zero can also be false where the real crystal has a lower symmetry."}, "notes": ["The run keeps the crystal's symmetry, so it could miss a gap that needs orbitals or charges to order.", "The remaining notes are on the crystal's structure and ground state.", "r²SCAN can make the volume of a compound of divalent Eu 5% too small."], "caution": "The crystal's structure or ground state is in some doubt; see the notes after the results.", "structure": {"cell": {"a": 4.727, "c": 8.157}, "sites": [["Eu", "1a", 0, 0, 0], ["Eu", "1a", 0, 0, 0.4963], ["Cu", "1b", "1/3", "2/3", 0.2129], ["Au", "1c", "2/3", "1/3", 0.7003], ["Bi", "1b", "1/3", "2/3", 0.773], ["Bi", "1c", "2/3", "1/3", 0.2562]], "relaxed_in": "r²SCAN+rVV10", "starting_structure": "a calculated one from the Open Quantum Materials Database"}, "values": {"band_gap_eV": 0.0}, "ground_state": {"method": "r²SCAN+rVV10", "program": "dft", "energy_above_hull_meV_per_atom": 45, "band_gap_eV": 0.0, "band_gap_with_spin_orbit_eV": 0.0, "magnetic_order": "ferromagnetic"}, "notes_on_the_results": {"notes": ["The valence and conduction bands overlap, by at least 0.42 eV.", "Neither spin has a gap at the Fermi level in HSE06.", "The remaining notes are on the crystal's structure and ground state.", "r²SCAN puts europium's filled 4f states too high, which often closes a gap, and then makes its magnetic order unreliable. In that functional the crystal's electrons nearly fill whole bands, so the real one may well be a semiconductor.", "Spin–orbit coupling takes the ground state's density of states at the Fermi level from 0.14 to 0.20 per eV per atom.", "r²SCAN+rVV10 can choose the wrong magnetic order in a metal."]}, "run_times": {"this_property": ["HSE06 single point with band energies, 2 runs (6 atoms, 144 k-points, bands at 4 k-points, spin-polarised): 2.0 to 4.9 min each on 16 vCPUs (Intel Xeon).", "PBEsol+U single point, 2 runs (6 atoms, 18 k-points, spin-polarised): 5 to 7 s each on 4 vCPUs (Intel Xeon).", "PBEsol+U search for the lowest filling of the orbitals (6 atoms, 18 k-points, spin-polarised, light settings): 14 s on 4 vCPUs (Intel Xeon).", "Together these used 1.9 vCPU-hours."]}}